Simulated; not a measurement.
{"formula": "Eu(HF2)2", "space_group": "Fddd", "property": "band gap", "method": {"name": "HSE06, without phonons or spin–orbit coupling", "program": "our DFT code", "known_error": "In our tests on three rock-salt chalcogenides of divalent europium, HSE06's gap was 1 to 1.5 eV narrower than the measured one, and we have no test on its other compounds."}, "notes": ["The least direct gap is taken within one spin.", "With divalent europium this gap depends on the code: VASP's is usually about 0.3 eV narrower than our DFT code's.", "HSE06 with spin–orbit coupling isn't set up here for magnets.", "Coordinates of k are in the reciprocal axes of the conventional cell.", "The remaining notes are on the crystal's structure and ground state.", "r²SCAN can make the volume of a compound of divalent Eu 5% too small.", "Going by its formulas, the lowest mixture of competing phases holds more trivalent Eu than the crystal does. r²SCAN binds that ion too weakly, and so puts the crystal too low against that mixture, by up to about 40 meV per atom.", "r²SCAN puts europium's filled 4f states too high, so the real gap may be much wider than r²SCAN's.", "r²SCAN can choose the wrong magnetic order, or give one to a crystal that really has none."], "caution": "The crystal's structure or ground state is in some doubt; see the notes after the results.", "structure": {"origin_choice": 2, "cell": {"a": 5.718, "b": 10.765, "c": 11.269}, "sites": [["Eu", "8a", 0.125, 0.125, 0.125], ["H", "16g", 0.125, 0.125, 0.5027], ["F", "32h", 0.0284, 0.3079, 0.9959]], "relaxed_in": "r²SCAN", "starting_structure": "a calculated one, made by putting other elements into a structure from the Materials Project or the Crystallography Open Database and relaxing it with the learned potential PET-OMat"}, "values": {"band_gap_eV": 3.17, "gap_type": "indirect, but nearly direct", "valence_top_at": "zone-boundary point k = (0, 0, 1)", "conduction_bottom_at": "Γ", "least_direct_gap_eV": 3.18, "least_direct_gap_at": "Γ", "band_gap_with_spin_orbit_eV": null}, "ground_state": {"method": "r²SCAN", "program": "our DFT code", "energy_above_hull_meV_per_atom": 79, "band_gap_eV": 0.79, "magnetic_order": "ferromagnetic", "kind_of_order_is_decided_in_this_method": false}, "notes_on_the_results": {"notes": ["Both edges belong to the majority spin.", "The remaining notes are on the crystal's structure and ground state.", "The magnetic order is undecided, since the lowest states are too close to rank with confidence.", "The gap depends on the order: in r²SCAN and on the same k-points, another state, with opposed spins and no net moment, has a gap that is 0.16 eV wider."]}, "run_times": {"this_property": ["Our DFT code, HSE06 single point with band energies (14 atoms, 45 k-points, bands at 4 k-points, spin-polarised): 35 s on 16 vCPUs (Intel Xeon)."]}}